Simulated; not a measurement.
{"material": "amorphous Si₀.₈Y₀.₂O₁.₉ on GaN", "family": "amorphous insulators on GaN and silicon carbide", "design": {"channel": "GaN", "host": "Si", "guest": "Y", "share": 0.2, "nitrogen": 0}, "what": "one cell of amorphous Si₀.₈Y₀.₂O₁.₉", "formula": "Y8O76Si32", "method": "Quenched from the melt with the learned potential PET-MAD, which also gave the vibrations, and relaxed with its cell in r²SCAN (our DFT code). The gap with vibrations is from one snapshot, so its difference from the gap at rest is noisy. A gap is at Γ. It passes over one filled level for every 20 anions, and up to as many empty ones that are spread over fewer than ten atoms. The optical permittivity is from r²SCAN in VASP.", "check_against_measurements": {"summary": "Barriers for holes were compared with 18 photoemission values from three groups, mostly of simple oxides on GaN. A change of insulator within one group's values was 0.63 eV off, against 1.03 eV for predicting no change, but among the metal oxides alone it was hardly better than predicting no change. Barriers for electrons failed the same check (1.6 eV off, no better than no change), and oxynitrides, the interface's own dipole and the other properties are unchecked.", "properties": {"barrier for holes": {"bar": "missed, with an error in a change of 0.63 eV, where 0.5 was allowed and predicting no change gives 1.03", "least_change_taken_as_resolved": "0.65 eV"}}, "failed": {"barrier for electrons": "an error in a change of 1.63 eV, against a bar of 0.50 and 1.60 for predicting no change"}}, "known_limit": "Against 12 measured cases on GaN and SiC, ten of this method's conduction edges were within about 0.8 eV, as often high as low. MgO's was about 3 eV too low, and that of an oxide of Al and Ti 1.5 eV too high. So a change in the barrier for electrons between insulators was no better than predicting none.", "caveats": ["By our own rule, a cell is partly crystallised if its cations' strongest Bragg peak is over half a perfect crystal's. Glassy ones have 0.15 to 0.4 of it, and some lie between.", "The hybrid's gaps of these glasses can miss those of real films by about 2 eV either way. Silica's is 9.9 eV against a measured 8.9 (Afanas'ev and Stesmans, 2000), and MgO's barriers on GaN are 2.3 eV for holes and 0.1 for electrons, against a measured 1.2 and 2.8 (Supardan and colleagues, 2019)."], "quench_ps": 13.8, "partly_crystallised": false, "density_g_cm3": 2.853, "optical_permittivity_zz": 2.469, "gap_ev": {"r2scan": 5.072, "hse06": 6.167, "dielectric_dependent_pbe0": 8.432, "dielectric_dependent_pbe0_with_vibrations": 8.237}, "cations": {"Si": {"anions_around": 4.0, "median_bond_angstrom": 1.618}, "Y": {"anions_around": 6.125, "median_bond_angstrom": 2.32}}, "largest_force_left_ev_angstrom": 0.029, "structure_from_learned_potential": {"lattice_angstrom": [[11.822, 0.0, 0.0], [0.0, 11.822, 0.0], [0.0, 0.0, 11.822]], "sites_fractional": [["O", 0.9953, 0.9566, 0.5667], ["Y", 0.9467, 0.0378, 0.7394], ["O", 0.1494, 0.1799, 0.4501], ["Si", 0.8533, 0.1634, 0.0499], ["Si", 0.271, 0.3345, 0.0069], ["O", 0.8954, 0.3919, 0.6527], ["O", 0.6642, 0.6086, 0.3849], ["Si", 0.718, 0.2805, 0.2172], ["Si", 0.2323, 0.677, 0.9649], ["O", 0.2767, 0.9358, 0.7204], ["O", 0.667, 0.3413, 0.1046], ["O", 0.7761, 0.4181, 0.9238], ["O", 0.3481, 0.3773, 0.9034], ["O", 0.6807, 0.7943, 0.8976], ["Si", 0.515, 0.795, 0.6417], ["O", 0.9401, 0.8419, 0.3994], ["O", 0.8757, 0.818, 0.9849], ["Si", 0.869, 0.2583, 0.6241], ["O", 0.9655, 0.2384, 0.0415], ["O", 0.5735, 0.1409, 0.5584], ["O", 0.5653, 0.122, 0.0744], ["Y", 0.2319, 0.8395, 0.2376], ["O", 0.2361, 0.7057, 0.3974], ["Si", 0.3445, 0.4917, 0.8243], ["O", 0.9857, 0.2901, 0.3461], ["O", 0.6231, 0.5623, 0.966], ["Si", 0.932, 0.5031, 0.5764], ["Si", 0.314, 0.5955, 0.4099], ["O", 0.4564, 0.4924, 0.7451], ["Si", 0.511, 0.8959, 0.3088], ["O", 0.1484, 0.3089, 0.9574], ["Si", 0.8114, 0.7717, 0.8721], ["Si", 0.0675, 0.1979, 0.9581], ["O", 0.0591, 0.9036, 0.7892], ["O", 0.8749, 0.621, 0.6069], ["Si", 0.689, 0.3197, 0.9692], ["O", 0.5969, 0.3266, 0.6644], ["O", 0.3886, 0.8487, 0.3388], ["O", 0.6012, 0.705, 0.581], ["O", 0.0515, 0.7386, 0.2302], ["Y", 0.2657, 0.8484, 0.5191], ["O", 0.6738, 0.5239, 0.7531], ["Y", 0.639, 0.299, 0.4771], ["O", 0.3734, 0.0262, 0.5501], ["Si", 0.0618, 0.1798, 0.3435], ["O", 0.2395, 0.4956, 0.7369], ["Si", 0.932, 0.7904, 0.2703], ["Si", 0.0171, 0.9546, 0.4309], ["O", 0.4603, 0.54, 0.1263], ["O", 0.9969, 0.1953, 0.6129], ["O", 0.256, 0.719, 0.0965], ["O", 0.7851, 0.3729, 0.2944], ["Si", 0.3725, 0.4593, 0.1945], ["Si", 0.5817, 0.9885, 0.07], ["O", 0.4963, 0.733, 0.0051], ["O", 0.5039, 0.7934, 0.7786], ["O", 0.8218, 0.7095, 0.2704], ["O", 0.5825, 0.3037, 0.89], ["O", 0.2899, 0.0257, 0.185], ["Si", 0.179, 0.847, 0.7679], ["O", 0.6372, 0.6616, 0.164], ["O", 0.6199, 0.8141, 0.3242], ["O", 0.1551, 0.7683, 0.6546], ["O", 0.3961, 0.7614, 0.5929], ["O", 0.5273, 0.0097, 0.3885], ["O", 0.5806, 0.4896, 0.5495], ["O", 0.8036, 0.1743, 0.7126], ["O", 0.4226, 0.1142, 0.7511], ["O", 0.1364, 0.0951, 0.0235], ["Si", 0.1899, 0.4729, 0.6122], ["Si", 0.9181, 0.4076, 0.3245], ["Si", 0.214, 0.1232, 0.1314], ["O", 0.1739, 0.3387, 0.6005], ["O", 0.5294, 0.942, 0.9507], ["O", 0.3337, 0.5975, 0.9095], ["O", 0.8022, 0.2556, 0.5068], ["O", 0.0676, 0.5303, 0.5964], ["O", 0.0273, 0.1576, 0.839], ["Si", 0.5478, 0.8127, 0.9055], ["Si", 0.1313, 0.213, 0.5815], ["Si", 0.5515, 0.6216, 0.0653], ["Y", 0.5984, 0.1756, 0.7627], ["O", 0.1454, 0.924, 0.3916], ["O", 0.4499, 0.6139, 0.4206], ["O", 0.3089, 0.2193, 0.0805], ["O", 0.8876, 0.035, 0.0166], ["O", 0.8232, 0.6344, 0.8707], ["O", 0.266, 0.4335, 0.1047], ["O", 0.9826, 0.0681, 0.3614], ["O", 0.227, 0.7849, 0.8789], ["O", 0.1372, 0.1811, 0.2292], ["O", 0.2076, 0.1304, 0.6587], ["O", 0.9028, 0.8981, 0.1899], ["Si", 0.5126, 0.0256, 0.5262], ["Si", 0.6866, 0.6993, 0.2844], ["Si", 0.575, 0.4579, 0.6884], ["Y", 0.4602, 0.1672, 0.2111], ["O", 0.9805, 0.4788, 0.2293], ["O", 0.2754, 0.5148, 0.5135], ["O", 0.561, 0.9211, 0.6019], ["O", 0.1192, 0.6029, 0.9799], ["O", 0.7069, 0.9356, 0.0883], ["O", 0.4239, 0.346, 0.2432], ["O", 0.8018, 0.1788, 0.1758], ["Si", 0.8418, 0.918, 0.0706], ["Si", 0.7271, 0.5369, 0.8786], ["O", 0.9115, 0.4739, 0.444], ["O", 0.7603, 0.2005, 0.9568], ["Si", 0.5708, 0.612, 0.4848], ["Y", 0.967, 0.7726, 0.6324], ["Si", 0.3235, 0.06, 0.6808], ["Y", 0.1148, 0.5739, 0.1572], ["O", 0.5096, 0.9467, 0.1812], ["O", 0.8492, 0.8391, 0.7595], ["O", 0.6189, 0.2314, 0.2988], ["O", 0.2953, 0.5315, 0.286]]}, "structure_after_r2scan": {"lattice_angstrom": [[11.92, -0.18, 0.324], [-0.18, 11.945, 0.079], [0.324, 0.079, 11.564]], "sites_fractional": [["O", 0.9998, 0.9524, 0.574], ["Y", 0.9507, 0.0317, 0.7526], ["O", 0.1497, 0.2004, 0.4491], ["Si", 0.8587, 0.1613, 0.0527], ["Si", 0.277, 0.3376, 0.0061], ["O", 0.8903, 0.3798, 0.664], ["O", 0.6552, 0.6084, 0.3715], ["Si", 0.719, 0.2766, 0.2208], ["Si", 0.2367, 0.6817, 0.9655], ["O", 0.2721, 0.9379, 0.7129], ["O", 0.6743, 0.339, 0.108], ["O", 0.7726, 0.4199, 0.9146], ["O", 0.3561, 0.3874, 0.8999], ["O", 0.6879, 0.7987, 0.8742], ["Si", 0.5037, 0.7921, 0.633], ["O", 0.9412, 0.8448, 0.4022], ["O", 0.8693, 0.8144, 0.9861], ["Si", 0.865, 0.2471, 0.632], ["O", 0.9772, 0.2269, 0.0551], ["O", 0.5763, 0.1363, 0.5538], ["O", 0.572, 0.1113, 0.0905], ["Y", 0.2406, 0.8428, 0.2369], ["O", 0.2302, 0.7026, 0.4051], ["Si", 0.3443, 0.5014, 0.8219], ["O", 0.9855, 0.2834, 0.331], ["O", 0.6187, 0.5611, 0.9626], ["Si", 0.9284, 0.4913, 0.5852], ["Si", 0.3055, 0.5942, 0.4143], ["O", 0.4538, 0.5031, 0.7329], ["Si", 0.5082, 0.8932, 0.3056], ["O", 0.1575, 0.3087, 0.9575], ["Si", 0.8173, 0.7677, 0.8683], ["Si", 0.0762, 0.197, 0.9584], ["O", 0.0721, 0.9322, 0.8255], ["O", 0.8655, 0.6061, 0.603], ["Si", 0.6965, 0.3146, 0.9691], ["O", 0.5885, 0.3265, 0.668], ["O", 0.3855, 0.8498, 0.3512], ["O", 0.5879, 0.7009, 0.5733], ["O", 0.0513, 0.7438, 0.2309], ["Y", 0.2641, 0.8484, 0.5246], ["O", 0.6714, 0.522, 0.7462], ["Y", 0.647, 0.2989, 0.4789], ["O", 0.3728, 0.0331, 0.5417], ["Si", 0.068, 0.1831, 0.3419], ["O", 0.2343, 0.5009, 0.7465], ["Si", 0.9331, 0.7975, 0.2687], ["Si", 0.023, 0.9548, 0.4355], ["O", 0.4585, 0.5519, 0.1321], ["O", 0.9914, 0.1875, 0.6153], ["O", 0.2615, 0.7223, 0.0979], ["O", 0.7858, 0.3642, 0.3035], ["Si", 0.3694, 0.4634, 0.1965], ["Si", 0.5854, 0.981, 0.0721], ["O", 0.5037, 0.7382, 0.9979], ["O", 0.5055, 0.8041, 0.772], ["O", 0.8189, 0.7209, 0.2693], ["O", 0.5881, 0.2855, 0.9011], ["O", 0.2961, 0.0268, 0.178], ["Si", 0.1703, 0.8573, 0.7791], ["O", 0.6421, 0.6747, 0.1524], ["O", 0.6152, 0.8156, 0.3261], ["O", 0.1356, 0.78, 0.6681], ["O", 0.382, 0.7534, 0.6019], ["O", 0.5258, 0.0156, 0.3703], ["O", 0.5811, 0.4862, 0.5409], ["O", 0.795, 0.1614, 0.7216], ["O", 0.4126, 0.1168, 0.7493], ["O", 0.1479, 0.096, 0.0169], ["Si", 0.1786, 0.4729, 0.6267], ["Si", 0.9197, 0.3991, 0.3255], ["Si", 0.2241, 0.1228, 0.1237], ["O", 0.1578, 0.34, 0.623], ["O", 0.5493, 0.9484, 0.9412], ["O", 0.3387, 0.6068, 0.9064], ["O", 0.8041, 0.2496, 0.5127], ["O", 0.0588, 0.531, 0.614], ["O", 0.0284, 0.1667, 0.8393], ["Si", 0.5572, 0.8194, 0.8951], ["Si", 0.1256, 0.216, 0.5872], ["Si", 0.5528, 0.6294, 0.0621], ["Y", 0.5896, 0.17, 0.7626], ["O", 0.1496, 0.922, 0.3936], ["O", 0.4413, 0.6091, 0.4209], ["O", 0.3193, 0.2228, 0.0732], ["O", 0.8831, 0.0345, 0.0075], ["O", 0.8213, 0.6325, 0.8667], ["O", 0.2687, 0.4335, 0.1063], ["O", 0.9939, 0.0676, 0.3661], ["O", 0.2276, 0.7884, 0.8795], ["O", 0.1506, 0.1809, 0.2269], ["O", 0.2046, 0.1316, 0.6533], ["O", 0.9091, 0.9045, 0.1859], ["Si", 0.5108, 0.0275, 0.5129], ["Si", 0.6838, 0.7074, 0.2772], ["Si", 0.5722, 0.4584, 0.6832], ["Y", 0.4586, 0.1781, 0.2144], ["O", 0.9759, 0.4794, 0.2274], ["O", 0.263, 0.5097, 0.5183], ["O", 0.5488, 0.9144, 0.5771], ["O", 0.1252, 0.6037, 0.9864], ["O", 0.7074, 0.9296, 0.0955], ["O", 0.4211, 0.3527, 0.2441], ["O", 0.7979, 0.1734, 0.181], ["Si", 0.8414, 0.9174, 0.07], ["Si", 0.7232, 0.5355, 0.8719], ["O", 0.9244, 0.4573, 0.4504], ["O", 0.7778, 0.2081, 0.9589], ["Si", 0.5621, 0.6072, 0.4776], ["Y", 0.9638, 0.7568, 0.6104], ["Si", 0.318, 0.0642, 0.6754], ["Y", 0.1164, 0.5776, 0.166], ["O", 0.5009, 0.9164, 0.1685], ["O", 0.8755, 0.8308, 0.7557], ["O", 0.612, 0.235, 0.3044], ["O", 0.2874, 0.5311, 0.2894]]}, "run_times": ["r²SCAN and HSE06 on the channel's crystal in our DFT code (4 atoms): 11 s on 16 vCPUs (Intel Xeon).", "melt, quench and vibrations of the glass with PET-MAD, 6 runs (116 atoms): 2,917 to 3,143 s each on 4 vCPUs (AMD EPYC).", "r²SCAN relaxation of the glass in our DFT code, 6 runs (116 atoms): 120 to 729 s each on 16 vCPUs (AMD EPYC, Intel Xeon).", "levels of the glass in our DFT code, once with HSE06 and twice with dielectric-dependent PBE0, 6 runs (116 atoms): 244 to 573 s each on 16 vCPUs (AMD EPYC, Intel Xeon).", "melt and quench of the insulator on the channel with PET-MAD, 10 runs (293 atoms): 871 to 1,643 s each on 16 vCPUs (AMD EPYC, Intel Xeon).", "r²SCAN relaxation of the stack in our DFT code, 10 runs (383 atoms): 288 to 1,454 s each on 16 vCPUs (AMD EPYC, Intel Xeon)."]}